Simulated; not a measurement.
{"formula": "La3GaO6", "space_group": "Cmc2_1", "property": "point defect", "of": {"defect": "La on Ga's site"}, "method": {"name": "r²SCAN supercell at one k-point, searched from several starting structures in PBEsol, relaxed in VASP, given its energies by single points in our DFT code, corrected for its size, and set against HSE06's band edges", "program": "VASP 6.6.1 for the supercells' structures, with our DFT code for their energies, our DFT code for the band edges and the permittivity, and pydefect 0.10.1 for the correction", "known_error": "This sort of defect wasn't checked systematically, but donors' levels deeper than 0.1 eV were 0.4 eV from measured ones on average, and anion vacancies' 0.6 eV, and localised holes were up to 0.8 eV too deep; formation energies were 0.5 eV off for Schottky and Frenkel pairs, nearly all in halides, and a like calculation of neutral oxygen vacancies was 0.8 eV off. All those tests but the oxygen vacancies' had VASP's energies for the supercells, and not our DFT code's. The cells weren't relaxed again in our DFT code, which would usually change the energies only slightly. A capture's relaxation and emission peak are more sensitive to that."}, "notes": ["Charges from +2 to −4 were calculated, in a supercell of 60 atoms whose images lie 9.5 Å apart. There, at one mean-value k-point, away from Γ, VASP relaxed 24 defect structures with PBEsol, and then, with r²SCAN, the best at each charge that the defect held. A relaxation stops, often at its first step in the second functional, once it is predicted to gain under 4 meV more in the first or 8 meV in the second, and that gain is counted. One that runs out of steps may have up to 50 meV left. The size correction (after Kumagai and Oba) uses a static permittivity of 16.4 to 18.5 by axis.", "The remaining notes are on the crystal's structure and ground state.", "The gap in r²SCAN is typically 20 to 30% too narrow, by our tests."], "caution": "Some of these results are doubtful; see the notes after them.", "structure": {"cell": {"a": 9.404, "b": 11.829, "c": 5.684}, "sites": [["La", "4a", 0, 0.1053, 0], ["La", "8b", 0.1937, 0.3929, 0.0375], ["Ga", "4a", 0, 0.3085, 0.5752], ["O", "4a", 0, 0.286, 0.2537], ["O", "4a", 0, 0.4547, 0.6992], ["O", "8b", 0.1516, 0.2402, 0.7365], ["O", "8b", 0.159, 0.0114, 0.2719]], "relaxed_in": "r²SCAN", "starting_structure": "a calculated one from the Materials Project"}, "values": {"host_band_gap_eV": 5.48, "stable_charges": [1, 0, -2, -4], "transition_levels": [{"charges": "+1/0", "above_valence_band_eV": 1.11, "below_conduction_band_eV": 4.37, "kind": "hole localised at the defect"}, {"charges": "0/-2", "above_valence_band_eV": 4.57, "below_conduction_band_eV": 0.92}, {"charges": "-2/-4", "above_valence_band_eV": 4.69, "below_conduction_band_eV": 0.79}], "formation_energy_with_fermi_level_at_valence_band_top_eV": {"+1": 0.5, "0": 1.61, "-1": 6.64, "-2": 10.74, "-3": 15.75, "-4": 20.12}, "formation_energy_with_fermi_level_in_mid_gap_eV": 1.61, "growth_for_these_energies": {"favours_the_defect": "most", "chemical_potentials_from_elements_at_0_K_eV": {"La": -3.41, "Ga": 0.0}, "in_equilibrium_with": ["solid La₂O₃ from the Materials Project"]}, "opposite_growth": {"chemical_potentials_from_elements_at_0_K_eV": {"La": -3.65, "Ga": 0.0}, "in_equilibrium_with": ["solid La₄Ga₂O₉ from the Materials Project"], "adds_to_formation_energy_eV": 0.25}, "unpaired_electrons": {"+1": 1, "0": 0, "-2": 0, "-4": 0}, "capture_of_a_carrier": {"charge_before": -2, "captures": "hole", "zero_phonon_line_eV": 4.09, "relaxation_energy_eV": 1.21, "mean_phonon_energy_meV": 48, "huang_rhys_factor": 25.2, "classical_barrier_to_nonradiative_capture_eV": 1.72, "emission_peak_if_radiative_eV": 2.89, "emission_width_at_300_K_eV": 0.66}}, "ground_state": {"method": "r²SCAN", "program": "our DFT code", "energy_above_hull_meV_per_atom": 0, "magnetic_order": "none"}, "notes_on_the_results": {"notes": ["Aligned by the mean electrostatic potential, HSE06's valence-band top lies 0.68 eV below r²SCAN's, and its conduction-band bottom 0.35 eV above r²SCAN's, whose gap is 4.45 eV with the supercell's settings. Unless it is said below, a deep level stays put while those edges move, so its depth changes by that edge's shift.", "The formation energies and levels are from single points in our DFT code with r²SCAN, at the same k-point, on the structures that VASP relaxed: the perfect cell's and the defect's at charges of +2, +1, 0, −1, −2, −3 and −4, and also as the trapped hole distorts it. The elements' energies are our DFT code's too, as the chemical potentials are. The structures, the spins, the orbitals that decide which states count and the relaxation that follows a capture are VASP's. So are r²SCAN's own gap and band edges above, and the energy by which the perfect crystal traps a carrier, which therefore compares only roughly with the energies here.", "At the level (+1/0) the hole is localised on a pair of O that were 2.86 Å apart. Its energy is taken from the orbital that it empties, in the distorted cell with that orbital filled, since r²SCAN would spread it out, and moves with the valence-band top from r²SCAN to HSE06. The level (0/−2) takes more than one electron at once (negative U), and there the charge −1 lies 0.47 eV higher. The level (−2/−4) takes more than one electron at once (negative U), and there the charge −3 lies 0.32 eV higher.", "At a charge of 0, it has 4 O at 2.22 to 2.26 Å, where Ga had 4 O at 1.85 to 1.88 Å, and lies 0.3 Å off the site. At a charge of −2, it has 5 O at 2.27 to 2.43 Å, where Ga had 4 O at 1.85 to 1.88 Å, and lies 0.3 Å off the site, and one O atom has moved 0.9 Å towards the defect's site. At a charge of −4, it has 6 O at 2.29 to 2.44 Å, where Ga had 4 O at 1.85 to 1.88 Å, and lies 0.4 Å off the site, and one O atom has moved 1.2 Å towards the defect's site. At a charge of +1 the defect has the localised hole. It is shared by two O, which close from 2.86 to 2.32 Å and hold 43% and 37% of its orbital.", "At a charge of −2 the defect can capture a hole from the valence-band top, which frees 4.09 eV. The atoms then move, by 3.7 amu^½ Å in mass-weighted distance, and give 1.21 eV to phonons, so the emission peaks at 2.89 eV. Of that relaxation, 0.20 eV is the correction for the cell's size, mostly for the ions' polarisation beyond it. The motion and its forces are only those within the cell. By the forces that set off that motion, the phonons' mean energy is 48 meV, and so the Huang–Rhys factor is 25. That makes the band 0.57 eV wide at half its height in the cold, and 0.66 eV at 300 K. The two states' parabolas cross 1.7 eV up, which is the classical barrier to capture without light. Any error in HSE06's gap passes into these energies. This capture is at the level (−1/−2), 4.09 eV above the valence-band top and 1.39 eV below the conduction-band bottom. That isn't among the levels above, since the state at a charge of −1 misses being stable by 0.47 eV where it comes nearest. In that state, with one unpaired electron and 69% of the atoms' spin on one Ga and two O, it has 5 O at 2.25 to 2.66 Å, where Ga had 4 O at 1.85 to 1.88 Å, and lies 0.3 Å off the site. Stiff modes rule the phonons' mean energy, so the Huang–Rhys factor is a lower bound. The hole is taken from its band's edge, though by this method it first traps itself in this crystal, by 0.64 eV, which would lower the zero-phonon line by as much. In our tests in GaN, this method's emission peaks were 0.15 to 0.9 eV too low.", "At a charge of −4 at least one starting structure didn't settle, or rearranged the whole cell, and is left out. Where La has a partly filled d or f shell, its levels are less sure, since r²SCAN misplaces such a shell. Much of the conduction-band bottom lies on La, whose 4f levels r²SCAN misplaces, so the defect's levels are less sure than usual.", "By this method a hole also traps itself in the perfect crystal, by 0.64 eV, so no more than the rest of its depth binds it to the defect.", "O₂ is taken as no richer than at 1000 K and 1 bar, and all else is at 0 K. With the Fermi level less than 0.45 eV below the conduction-band bottom its energy is below zero, so it would form until it had pushed the Fermi level back. The supercell's shape and volume were held, and the strain around this La reaches its images, so the formation energies may be too high or too low.", "By this method, but for the move of the conduction-band bottom to HSE06's, the last electron at a charge of −2 and −4 is bound hardly more deeply, if at all, than one that traps itself in the perfect crystal, which gains 0.50 eV with its self-interaction avoided. So it may belong or pass to the host, and those charges may not be stable. An electron that might trap itself beside it wasn't sought. This La has its usual valence at a charge of 0, so at −2 and −4 the last electrons may be trapped on the host's atoms beside it. Only the nearest neighbours are listed, so longer bonds may be left out. HSE06 often makes so wide a gap too narrow, by a few tenths of an eV or, in the widest, by over 2 eV, so levels may lie further from one edge or both than is given, and one just inside the true gap may be missed. The edges' error also passes into the formation energies of charged states, and of those with a shallow or localised carrier."]}, "run_times": {"this_property": ["Our DFT code, r²SCAN single point, 10 runs: from 17 s (20 atoms, 32 k-points) to 79 s (60 atoms, 1 k-point, spin-polarised, charged cell) on 4 vCPUs, summing to 6.8 min.", "Our DFT code, HSE06 single point with band energies (20 atoms, 16 k-points, bands at 1 k-point): 1.8 min on 16 vCPUs (AMD EPYC).", "Our DFT code, r²SCAN single point with band energies, 2 runs (20 atoms, 54 k-points): 24 s (bands at 4 k-points) and 59 s (bands at 13 k-points) on 4 vCPUs.", "Our DFT code, r²SCAN DFPT Γ-point phonons, permittivity and Born charges with their ground state (20 atoms, 32 k-points, further k-points of its own for the field's response): 55 s on 16 vCPUs (AMD EPYC).", "pydefect, finite-size charge corrections, 36 runs: 2 to 6 s each on 4 vCPUs, summing to 90 s.", "Its runs, timed or not, include those on the perfect crystal, and any on an element, but not those behind its hull of competing phases."]}}